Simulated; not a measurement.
{"formula": "Ce2Cu2Cd", "space_group": "C2/m", "property": "altermagnetism and spin splitting", "method": {"name": "r²SCAN", "program": "dft", "known_error": "Its classing of a given order agreed with a second analysis for all 137 antiferromagnets in our tests, so it is as sure as the calculated order and structure."}, "notes": ["These values belong to the calculated collinear order, which may well not be the real one, and another order would have others.", "The remaining notes are on the crystal's structure and ground state.", "r²SCAN leaves the 4f electron of trivalent Ce at the Fermi level, which can make an insulator a metal. A partly filled 4f shell has several states in r²SCAN, and a calculation can end in one that is up to 0.1 eV per atom above the lowest.", "r²SCAN can give a metal moments that are too large, or that the real one lacks, and can choose the wrong order."], "caution": "The crystal's structure or ground state is in some doubt; see the notes after the results.", "values": {"is_altermagnet": false, "largest_spin_moment_within_a_sphere_μB": 1.01}, "structure": {"cell": {"a": 8.616, "b": 7.47, "c": 7.546, "beta": 106.7}, "sites": [["Ce", "4i", 0.1803, 0, 0.7342], ["Ce", "4i", 0.3139, 0, 0.2653], ["Cu", "8j", 0.1015, 0.2537, 0.4066], ["Cd", "4g", 0, 0.2564, 0]], "relaxed_in": "r²SCAN", "starting_structure": "a calculated one from the Materials Project"}, "ground_state": {"method": "r²SCAN", "program": "dft", "energy_above_hull_meV_per_atom": 0, "magnetic_order": "antiferromagnetic"}, "notes_on_the_results": {"notes": ["In the calculated order, spins are opposed in half of the Ce1–Ce2 pairs at 3.74 Å and in none at 3.84 Å. An element's sites are numbered as they come in the structure. The real crystal's pattern can be another.", "It isn't an altermagnet, since a translation takes one spin's atoms to the other's, which makes the two spins' bands the same at every k-point. None of the orders that were searched is one.", "The remaining notes are on the crystal's structure and ground state.", "In its magnetic order, a distortion shifts atoms by up to 0.02 Å, which is averaged out in the structure that is given."]}}